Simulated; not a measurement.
{"formula": "Ta2Rh3Zn", "space_group": "P-3m1", "property": "electric field gradients and quadrupole couplings", "method": {"name": "r²SCAN", "program": "dft", "known_error": "In our tests on 74 crystals, 83 quadrupole couplings of various elements lay typically 10% from the measured ones, and within 25% four times in five, though small ones can be far off."}, "notes": ["The gradients are for atoms at rest. Vzz is the tensor's principal value of largest size. A coupling is the size of eQVzz/h, for the isotope's tabulated quadrupole moment Q (Stone, IAEA, INDC(NDS)-0833, 2021). A site's number counts its element's sites in the structure's order.", "Spin–orbit coupling is left out, which can move the gradients at and beside Ta. In our tests it moved some heavy elements' by next to nothing, and Bi's in Bi₂Se₃ by over half."], "values": {"sites": {"Ta1": {"Vzz_1e21_V_per_m2": -4.84, "asymmetry": 0.0, "isotope": "181Ta", "quadrupole_coupling_size_MHz": 371, "highest_NQR_line_MHz": 79.5}, "Ta2": {"Vzz_1e21_V_per_m2": 1.79, "asymmetry": 0.0, "isotope": "181Ta", "quadrupole_coupling_size_MHz": 137, "highest_NQR_line_MHz": 29.4}, "Ta3": {"Vzz_1e21_V_per_m2": 11.3, "asymmetry": 0.0, "isotope": "181Ta", "quadrupole_coupling_size_MHz": 864, "highest_NQR_line_MHz": 185}, "Rh1": {"Vzz_1e21_V_per_m2": 0.1, "asymmetry": 0.0}, "Rh2": {"Vzz_1e21_V_per_m2": -0.75, "asymmetry": 0.0}, "Rh3": {"Vzz_1e21_V_per_m2": -1.87, "asymmetry": 0.0}, "Zn": {"Vzz_1e21_V_per_m2": -0.85, "asymmetry": 0.0, "Vzz_axis": "along c (towards a neighbouring Rh)", "isotope": "67Zn", "quadrupole_coupling_size_MHz": 2.5, "highest_NQR_line_MHz": 0.751}}}, "structure": {"cell": {"a": 4.37, "c": 10.895}, "sites": [["Ta", "1a", 0, 0, 0], ["Ta", "1b", 0, 0, 0.5], ["Ta", "2d", "1/3", "2/3", 0.1628], ["Rh", "2c", 0, 0, 0.2587], ["Rh", "2d", "1/3", "2/3", 0.417], ["Rh", "2d", "1/3", "2/3", 0.8902], ["Zn", "2d", "1/3", "2/3", 0.6565]], "relaxed_in": "r²SCAN", "starting_structure": "a calculated one from the Alexandria database"}, "ground_state": {"method": "r²SCAN", "program": "dft", "energy_above_hull_meV_per_atom": 102, "magnetic_order": "none"}, "notes_on_the_results": {"notes": ["At Ta1, Ta2, Ta3, Rh1, Rh2 and Rh3, a coarser mesh of k-points may change the gradient by up to a quarter, or by 0.04 × 10²¹ V/m² where it is small."]}, "run_times": {"this_property": ["r²SCAN single point with electric field gradients (12 atoms, 1,125 k-points): 19 s on 16 vCPUs (Intel Xeon).", "r²SCAN single point with electric field gradients (12 atoms, 605 k-points): 34 s on 4 vCPUs (Intel Xeon).", "Together these used 7.3 vCPU-minutes."]}}